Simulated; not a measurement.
{"formula": "Bi9I2", "space_group": "P2_1/m", "property": "Bader charges", "method": {"name": "r²SCAN+rVV10, with Bader's analysis of the density", "program": "our DFT code", "known_error": "In our tests on over 100 crystals, our DFT code's and VASP's mean charges of an element differed by 0.01 e in the median, and by about 0.3 e at most, in perchlorates, where our DFT code's match a calculation with all the electrons."}, "notes": ["Sites are numbered by element in the order of the structure's list, and are given only where an element's atoms differ by 0.05 e or more.", "A Bader charge is not an oxidation state: in a salt it's usually smaller, and in an alloy it also counts how the atoms share the space.", "Our own script averages the atoms' charges, and gives any maximum of the density on a bond between two like atoms of a non-metal or metalloid to those atoms.", "Electrons between the atoms, as in an electride, count as an atom's unless the density has a maximum there.", "The values leave out spin–orbit coupling."], "values": {"mean_charges_e": {"Bi": 0.11, "I": -0.5}, "charges_of_unlike_sites_e": {"Bi1": 0.27, "Bi2": -0.08, "Bi3": -0.1, "Bi4": 0.23, "Bi5": 0.17, "Bi6": -0.04, "Bi7": 0.56, "Bi8": -0.02, "Bi9": 0.03}, "mean_basin_volumes_Å3": {"Bi": 35.4, "I": 44.9}}, "structure": {"cell": {"a": 13.35, "b": 4.41, "c": 15.326, "beta": 115.21}, "sites": [["Bi", "2e", 0.0043, 0.25, 0.3328], ["Bi", "2e", 0.1153, 0.25, 0.8104], ["Bi", "2e", 0.1998, 0.25, 0.2815], ["Bi", "2e", 0.3062, 0.25, 0.7515], ["Bi", "2e", 0.3766, 0.25, 0.1604], ["Bi", "2e", 0.5725, 0.25, 0.1062], ["Bi", "2e", 0.6824, 0.25, 0.5714], ["Bi", "2e", 0.7421, 0.25, 0.9826], ["Bi", "2e", 0.9389, 0.25, 0.9292], ["I", "2e", 0.4851, 0.25, 0.6267], ["I", "2e", 0.8369, 0.25, 0.4653]], "relaxed_in": "r²SCAN+rVV10", "starting_structure": "a measured one from the Crystallography Open Database"}, "ground_state": {"method": "r²SCAN+rVV10", "program": "our DFT code", "energy_above_hull_meV_per_atom": 12, "magnetic_order": "none"}, "run_times": {"this_property": ["Our DFT code, r²SCAN+rVV10 single point with Bader charges (22 atoms, 120 k-points): 55 s on 16 vCPUs (AMD EPYC)."]}}